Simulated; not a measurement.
{"formula": "MgZn3Ga", "space_group": "P2_1/m", "property": "electric field gradients and quadrupole couplings", "method": {"name": "r²SCAN", "program": "dft", "known_error": "In our tests on 74 crystals, 83 quadrupole couplings of various elements lay typically 10% from the measured ones, and within 25% four times in five, though small ones can be far off."}, "notes": ["The gradients are for atoms at rest. Vzz is the tensor's principal value of largest size. A coupling is the size of eQVzz/h, for the isotope's tabulated quadrupole moment Q (Stone, IAEA, INDC(NDS)-0833, 2021). A site's number counts its element's sites in the structure's order."], "caution": "Some of these results are doubtful; see the notes after them.", "values": {"sites": {"Mg": {"Vzz_1e21_V_per_m2": 1.09, "asymmetry": 0.15, "isotope": "25Mg", "quadrupole_coupling_size_MHz": 5.23, "highest_NQR_line_MHz": 1.56}, "Zn1": {"Vzz_1e21_V_per_m2": 4.83, "asymmetry": 0.67, "isotope": "67Zn", "quadrupole_coupling_size_MHz": 14.2, "highest_NQR_line_MHz": 3.98}, "Zn2": {"Vzz_1e21_V_per_m2": -2.38, "asymmetry": 0.92, "isotope": "67Zn", "quadrupole_coupling_size_MHz": 7.03, "highest_NQR_line_MHz": 1.88}, "Ga": {"Vzz_1e21_V_per_m2": 6.27, "asymmetry": 0.57, "Vzz_axis": "along b", "isotope": "69Ga", "quadrupole_coupling_size_MHz": 25.9, "highest_NQR_line_MHz": 13.6}}}, "structure": {"cell": {"a": 5.085, "b": 5.396, "c": 6.534, "beta": 111.63}, "sites": [["Mg", "2e", 0.216, 0.25, 0.2073], ["Zn", "2e", 0.7666, 0.25, 0.6556], ["Zn", "4f", 0.2349, 0.0083, 0.6659], ["Ga", "2e", 0.6251, 0.25, 0.977]], "relaxed_in": "r²SCAN", "starting_structure": "a calculated one from the Alexandria database"}, "ground_state": {"method": "r²SCAN", "program": "dft", "energy_above_hull_meV_per_atom": 77, "magnetic_order": "none"}, "notes_on_the_results": {"notes": ["By Löwdin's projections, Ga's p orbital along the axis of Vzz holds 0.95 electrons, and the two across it 1.24 each on average. These counts move charge from anions to cations, so they compare only between sites with like neighbours, and to about 0.03 electron. In our tests such counts followed large changes of a gradient, but not always those of about 10%.", "At Mg, Zn1 and Zn2, a coarser mesh of k-points may change the gradient by up to a quarter, or by 0.04 × 10²¹ V/m² where it is small.", "Where the asymmetry is near 1, Vzz's sign and axis say little."]}, "run_times": {"this_property": ["r²SCAN single point with electric field gradients, 2 runs (10 atoms): 23 s (1,120 k-points) and 35 s (2,340 k-points) on 16 vCPUs (Intel Xeon).", "r²SCAN single point (10 atoms, 528 k-points): 16 s on 16 vCPUs (Intel Xeon).", "Together these used 20 vCPU-minutes."]}}